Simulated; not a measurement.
{"material": "amorphous Ta₆₈Hf₁₈Y₁₄ oxide", "family": "amorphous high-κ oxides", "design": {"base": "Ta", "second": "Hf", "second_percent": 18, "third": "Y", "third_percent": 14, "fourth": null, "fourth_percent": 0, "nitrogen": 0}, "nominal_atomic_percent": {"Hf": 5.5, "O": 69.42, "Ta": 20.8, "Y": 4.28}, "method": "One cell of this glass, which learned potentials quenched from the melt and DFT then relaxed. One cell's values scatter about the glass's. Springs kept the hot anions from pairing. So fast a quench leaves more disorder than a real glass has, and the composition may really crystallise or unmix. VASP then calculated the cells in r²SCAN+rVV10 at one k-point, without spin. A learned potential proposes how the ions follow a strain or a field, and directions in which it slides are pinned. That can leave one cell's modulus a fifth too high. The moduli are Voigt's averages, an upper bound. Neighbours are counted within 1.32 times the cation's usual distance to its three nearest anions, and their means are over the cations. The mean bond length averages each kind of bond's median. The formation energy is from the elements' crystals and molecules, with no correction. The electrons' responses are plain r²SCAN's. The spectrum is of independent electrons on a finer mesh, with the empty bands raised by HSE06's shift. Tauc's line is fitted where α is 30,000 to 200,000 per cm, and no gap is given where it ends well below the cells' lowest transitions. The index is at 633 nm, from ε∞ in a finite field, with that spectrum's dispersion.", "check_against_measurements": {"summary": "Against measurements on dense films and bulk glasses of oxides and oxynitrides, this method's mean error, and its root-mean-square error in a change, were: density 1% low and 5% (45 cases); Young's modulus 18% low and 21% (29 cases); index 1% high and 3% (34 cases); dielectric constant κ 3% low and 37% (76 cases); Tauc gap 13% low and 23% (31 cases, and 1 with no value). Over amorphous materials of all sorts, they were 1% high and 2% for 50 bond lengths, and 1% high and 13% for 53 coordination numbers. No formation energy or thermal conductivity was compared.", "properties": {"density": {"bar": "met", "least_change_taken_as_resolved": "12%"}, "Young's modulus": {"bar": "missed, with an error in a change of 21% (23% among films), against a bar of 11% and 64% for predicting no change", "least_change_taken_as_resolved": "26%"}, "refractive index": {"bar": "missed, with an error in a change of 4.1% among films, against a bar of 3.5% and 19% for predicting no change", "least_change_taken_as_resolved": "7%"}, "dielectric constant κ": {"bar": "missed, with an error in a change of 37% (45% among films), against a bar of 15% and 90% for predicting no change", "least_change_taken_as_resolved": "57%"}, "Tauc gap": {"bar": "missed, with an error in a change of 23%, against a bar of 9% and 39% for predicting no change", "least_change_taken_as_resolved": "26%"}, "mean bond length": {"bar": "missed, with an error in a change of 2.7% among films, against a bar of 2% and 22% for predicting no change", "least_change_taken_as_resolved": "4%"}, "mean coordination number": {"bar": "missed, with an error in a change of 13% (15% among films), against a bar of 10% and 69% for predicting no change", "least_change_taken_as_resolved": "17%"}}}, "atoms_in_the_cell": {"Hf": 6, "O": 68, "Ta": 20, "Y": 4}, "density_g_per_cm3": 8.01, "youngs_modulus_gpa": 117.07, "mean_coordination": 6.133, "mean_bond_length_angstrom": 2.062, "formation_energy_ev_per_atom": -3.273, "static_dielectric_constant": 21.299, "refractive_index": 2.126, "tauc_gap_ev": 4.622, "bulk_modulus_gpa": 101.502, "shear_modulus_gpa": 44.759, "electronic_dielectric_constant": 4.346, "hse06_gap_between_levels_at_gamma_ev": 4.602, "failures": [], "structure_from_the_learned_potential": {"cubic_cell_side_angstrom": 10.911, "positions_angstrom": {"Hf": [[7.41, 9.122, 3.596], [10.903, 5.055, 1.342], [4.227, 6.405, 8.711], [1.343, 5.946, 7.582], [1.136, 9.989, 4.12], [9.726, 7.297, 9.456]], "O": [[0.531, 4.05, 7.413], [1.77, 1.365, 7.158], [4.41, 2.575, 9.598], [2.448, 9.564, 7.143], [5.386, 7.805, 7.747], [5.654, 5.852, 5.426], [10.082, 6.684, 0.664], [6.745, 0.314, 3.98], [6.997, 3.381, 10.601], [9.026, 10.233, 2.983], [1.962, 2.309, 2.71], [10.628, 10.335, 8.319], [8.125, 0.905, 6.009], [9.582, 7.204, 5.019], [3.931, 4.421, 0.759], [4.245, 3.973, 3.647], [9.295, 5.426, 6.855], [4.274, 1.954, 5.768], [2.463, 10.205, 9.784], [2.937, 9.373, 3.095], [0.802, 5.818, 5.531], [10.164, 2.104, 1.723], [4.166, 7.192, 1.423], [5.781, 6.976, 10.145], [9.911, 3.316, 5.092], [0.496, 1.044, 10.374], [5.783, 9.918, 9.618], [1.927, 8.214, 5.052], [3.255, 6.296, 6.941], [6.17, 1.739, 7.682], [1.909, 3.239, 5.19], [0.034, 7.699, 7.671], [0.469, 8.185, 3.008], [10.606, 9.647, 5.555], [4.48, 1.381, 2.902], [7.79, 9.034, 5.561], [9.794, 3.112, 10.009], [0.058, 5.645, 9.216], [5.441, 8.384, 3.795], [7.884, 3.597, 8.047], [0.092, 8.711, 10.285], [8.596, 0.899, 10.387], [7.563, 2.056, 2.168], [2.361, 7.461, 9.025], [2.711, 4.829, 9.112], [10.697, 5.469, 3.296], [8.103, 8.17, 10.567], [8.541, 5.616, 9.551], [5.097, 10.45, 6.068], [0.131, 1.046, 4.801], [8.358, 8.264, 8.077], [8.034, 5.07, 4.107], [0.763, 10.717, 2.132], [10.024, 2.142, 7.66], [2.605, 0.411, 4.737], [6.544, 2.868, 4.903], [4.056, 0.498, 8.346], [1.909, 5.739, 2.108], [5.373, 4.8, 8.352], [2.806, 1.577, 0.227], [5.678, 1.104, 0.331], [6.213, 9.868, 1.93], [3.999, 10.006, 0.724], [8.933, 4.397, 1.307], [1.212, 3.613, 0.414], [5.896, 5.458, 2.458], [8.119, 7.733, 2.363], [3.343, 6.456, 3.977]], "Ta": [[1.022, 1.458, 1.325], [6.053, 0.856, 2.152], [6.643, 8.385, 9.187], [1.384, 9.115, 8.848], [9.685, 5.202, 5.006], [6.216, 3.244, 8.823], [8.551, 2.656, 0.544], [1.384, 6.781, 3.948], [0.513, 2.351, 6.167], [4.177, 0.379, 10.216], [3.341, 0.239, 6.652], [4.399, 8.904, 2.185], [3.244, 2.336, 4.188], [9.422, 8.493, 6.311], [6.328, 1.133, 5.866], [3.875, 5.553, 2.337], [6.196, 4.634, 4.248], [10.052, 0.974, 9.159], [9.622, 4.312, 8.441], [2.936, 3.513, 10.428]], "Y": [[7.597, 6.24, 0.818], [8.99, 1.32, 3.988], [4.337, 7.777, 5.661], [9.94, 8.846, 1.49]]}}, "structure_relaxed_by_dft": {"cubic_cell_side_angstrom": 10.833, "positions_angstrom": {"Hf": [[7.384, 9.006, 3.612], [10.784, 4.981, 1.312], [4.234, 6.353, 8.67], [1.344, 5.834, 7.549], [0.997, 9.934, 4.063], [9.726, 7.285, 9.444]], "O": [[0.318, 3.986, 7.351], [1.663, 1.308, 7.136], [4.449, 2.581, 9.536], [2.533, 9.417, 7.223], [5.387, 7.76, 7.724], [5.52, 5.834, 5.404], [9.954, 6.622, 0.68], [6.595, 0.248, 3.87], [6.988, 3.446, 10.392], [9.012, 10.133, 3.076], [1.929, 2.319, 2.684], [10.765, 10.18, 8.373], [8.0, 0.698, 5.879], [9.969, 7.157, 4.785], [3.877, 4.556, 0.65], [4.115, 4.044, 3.645], [9.258, 5.77, 6.802], [4.203, 1.927, 5.77], [2.739, 9.972, 9.95], [2.827, 9.304, 3.053], [0.897, 5.65, 5.516], [10.079, 2.122, 1.631], [4.095, 7.23, 1.35], [5.801, 6.884, 10.079], [9.723, 3.271, 5.079], [0.64, 1.165, 10.191], [5.68, 9.822, 9.625], [1.795, 8.233, 5.051], [3.211, 6.351, 6.922], [6.189, 1.647, 7.622], [1.843, 3.19, 5.191], [0.168, 7.645, 7.695], [0.468, 8.173, 2.892], [10.433, 9.576, 5.615], [4.524, 1.559, 2.915], [7.762, 8.512, 5.508], [9.639, 3.037, 9.784], [0.057, 5.59, 9.21], [5.349, 8.393, 3.808], [7.796, 3.687, 7.73], [0.192, 8.624, 10.331], [8.651, 0.778, 10.353], [7.461, 1.921, 2.077], [2.404, 7.298, 9.126], [2.662, 4.703, 8.892], [10.589, 5.29, 3.267], [8.085, 8.16, 10.544], [8.432, 5.652, 9.459], [4.994, 10.322, 6.012], [0.06, 1.025, 4.685], [8.37, 8.267, 8.071], [7.938, 5.155, 4.182], [0.724, 10.662, 2.039], [9.845, 1.876, 7.454], [2.53, 0.393, 4.707], [6.498, 2.83, 4.858], [3.966, 0.569, 8.302], [1.834, 5.711, 2.101], [5.282, 4.733, 8.172], [2.858, 1.638, 0.233], [5.914, 1.178, 0.155], [6.296, 9.629, 1.853], [4.21, 10.496, 1.163], [8.82, 4.307, 1.243], [1.202, 3.609, 0.384], [5.823, 5.446, 2.451], [8.071, 7.621, 2.404], [3.255, 6.557, 3.922]], "Ta": [[1.026, 1.478, 1.257], [5.889, 0.688, 2.014], [6.641, 8.336, 9.155], [1.545, 9.003, 8.948], [9.627, 5.17, 4.995], [6.186, 3.221, 8.66], [8.416, 2.542, 0.5], [1.257, 6.777, 3.953], [0.409, 2.289, 6.09], [4.284, 0.489, 10.15], [3.233, 0.251, 6.621], [4.353, 8.87, 2.233], [3.193, 2.333, 4.148], [9.45, 8.208, 6.282], [6.219, 1.063, 5.77], [3.778, 5.588, 2.33], [6.099, 4.629, 4.24], [10.055, 0.914, 9.049], [9.437, 4.369, 8.384], [2.915, 3.513, 10.318]], "Y": [[7.52, 6.171, 0.841], [8.818, 1.343, 3.918], [4.234, 7.838, 5.686], [9.806, 8.812, 1.455]]}}, "run_times": ["melt and quench on the learned potential PET-MAD-S 1.6, 6 runs (98 to 102 atoms): 3,745 to 5,703 s each on 4 vCPUs (Intel Xeon).", "r²SCAN+rVV10 relaxation in VASP, 6 runs (98 to 102 atoms): 320 to 2,792 s each on 16 vCPUs (AMD EPYC, Intel Xeon).", "r²SCAN response to a field in VASP, 4 runs (98 to 102 atoms): 1,035 to 2,921 s each on 16 vCPUs (AMD EPYC, Intel Xeon).", "r²SCAN+rVV10 force constants in VASP, 4 runs (98 to 102 atoms): 418 to 856 s each on 16 vCPUs (AMD EPYC).", "r²SCAN+rVV10 elastic constants in VASP, 6 runs (98 to 102 atoms): 650 to 1,613 s each on 16 vCPUs (AMD EPYC, Intel Xeon).", "HSE06 levels in VASP, 4 runs (98 to 102 atoms): 186 to 432 s each on 16 vCPUs (AMD EPYC, Intel Xeon).", "r²SCAN optical spectrum in VASP, 4 runs (98 to 102 atoms): 627 to 836 s each on 16 vCPUs (AMD EPYC, Intel Xeon).", "r²SCAN response to a field in VASP (again, by damped steps, as the Born charges had missed their sum rule) (102 atoms): 5,066 s on 16 vCPUs (AMD EPYC)."]}